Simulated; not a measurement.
{"formula": "Sr4MgTi3O12", "space_group": "Im-3m", "property": "optical response and colour of a metal", "method": {"name": "r²SCAN", "program": "dft", "known_error": "In our tests on 21 metals, its reflectance near 633 nm missed the measured one by 4 percentage points in the median, but by 19 to 28 in copper, TiN and AuAl₂, and in an earlier test by 38 in VN."}, "notes": ["The spectrum is that of independent particles, without local fields or spin–orbit coupling. The free electrons' damping isn't calculated, but taken as 0.1 eV. The transitions between bands are smeared by 0.1 eV, and their lifetimes, which would smooth peaks and dips, are left out.", "A reflectance is a flat surface's at normal incidence, and the colour is that of its mirror reflection in daylight. They and ε are means over polarisations. The film is free-standing and has that mean ε, and the sunlight is AM1.5G. The sphere is far smaller than the wavelength, and a value for a range is a mean over photon energy.", "These are the figures of the magnetic order that is given, and can change much with that order. The plasma energy and colour can be far off if the moments are false.", "The lowest plasmon is taken as the first energy at which ε₁ rises through zero with an ε₂ under 2, or under 5 if that zero is sharp. The strongest peak of energy loss can lie far higher.", "The remaining notes are on the crystal's structure and ground state.", "r²SCAN can give a metal moments that are too large, or that the real one lacks, and can choose the wrong order."], "caution": "The crystal's structure or ground state is in some doubt; see the notes after the results.", "structure": {"cell": {"a": 7.869}, "sites": [["Sr", "8c", 0.25, 0.25, 0.25], ["Mg", "2a", 0, 0, 0], ["Ti", "6b", 0, 0.5, 0.5], ["O", "12d", 0.25, 0, 0.5], ["O", "12e", 0.2584, 0, 0]], "relaxed_in": "r²SCAN", "starting_structure": "a calculated one from the Alexandria database"}, "values": {"unscreened_plasma_energy_of_free_electrons_eV": 2.04, "lowest_plasmon_eV": 1.22, "interband_onset_eV": null, "width_of_clear_window_above_plasmon_eV": 2.3, "reflectance_percent": {"450 nm": 13, "550 nm": 10, "633 nm": 7, "650 nm": 7}, "permittivity_at_633_nm": {"ε1": 3.0, "ε2": 0.22}, "interband_ε2": {"0.5 eV": 6.5, "0.75 eV": 1.7, "1 eV": 0.67, "1.25 eV": 0.34, "1.5 eV": 0.3, "2 eV": 0.14, "3 eV": 0.11, "5 eV": 4.8}, "colour_CIELAB": {"L*": 38, "a*": -3, "b*": -9, "C*": 9}, "sunlight_absorbed_by_an_opaque_piece_percent": 77, "daylight_through_a_10_nm_film_percent": 96, "absorption_of_a_small_sphere_in_water_um2_per_um3": {"400 to 700 nm": 0.84, "700 to 1350 nm": 13}, "mean_interband_ε2_from_800_to_2500_nm": 1.3}, "ground_state": {"method": "r²SCAN", "program": "dft", "energy_above_hull_meV_per_atom": 81, "magnetic_order": "ferromagnetic", "kind_of_order_is_decided_in_this_method": false}, "notes_on_the_results": {"notes": ["With the transitions between bands, the lowest plasmon lies at 1.22 eV, where the mean ε₁ rises through zero and ε₂, with the free electrons' part, is 0.59.", "Up to 8 eV, the mean ε₂ of the transitions between bands has a local peak of 5.7 at 4.8 eV. It is already over 1 at 0.3 eV, the lowest energy that is looked at, so no onset is given. But it falls under 1 higher up. Counting only energies below 5 eV, it stays there longest from 0.87 eV, and that stretch ends at 3.52 eV. It stays under 1 from the plasmon up to 3.52 eV, which is a clear window of 2.30 eV.", "Between 0.5 and 5 eV, a small sphere of it in water absorbs with its most prominent peak at 0.94 eV, where its cross-section for each volume is 76 μm² per μm³ and ε is −3.3 + 1.3i. The sphere's plasmon needs ε₁ near −3.5 and a small ε₂.", "The remaining notes are on the crystal's structure and ground state.", "The magnetic order is undecided, since a rougher run with opposed spins, which are slight within the atomic spheres, ended near or below parallel spins and wasn't followed up.", "The ground state's Fermi level lies about 0.4 eV below a gap of about 2.8 eV, with 2 holes between them for every 20 atoms. The crystal's carriers and moments are those of holes in its anions' p bands. A functional without exact exchange spreads such holes too far, and so can a hybrid on the same symmetric structure. A real crystal would probably trap them, on single anions or in bonds between two, and not be a magnetic metal."]}, "run_times": {"this_property": ["r²SCAN single point with independent-particle optics (20 atoms, 8×8×8 k-mesh, 193 bands, k·p interpolation between the k-points, spin-polarised): 59 s on 16 vCPUs (AMD EPYC)."]}}